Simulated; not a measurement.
{"formula": "CrBON", "space_group": "Pmc2_1", "property": "Bader charges", "method": {"name": "r²SCAN, with Bader's analysis of the density", "program": "our DFT code", "known_error": "In our tests on over 100 crystals, our DFT code's and VASP's mean charges of an element differed by 0.01 e in the median, and by about 0.3 e at most, in perchlorates, where our DFT code's match a calculation with all the electrons."}, "notes": ["A Bader charge is not an oxidation state: in a salt it's usually smaller, and in an alloy it also counts how the atoms share the space.", "Our own script averages the atoms' charges, and gives any maximum of the density on a bond between two like atoms of a non-metal or metalloid to those atoms.", "The remaining notes are on the crystal's structure and ground state.", "r²SCAN can choose the wrong magnetic order, or give one to a crystal that really has none."], "caution": "The crystal's structure or ground state is in some doubt; see the notes after the results.", "values": {"mean_charges_e": {"Cr": 1.09, "B": 2.33, "O": -1.51, "N": -1.9}, "mean_basin_volumes_Å3": {"Cr": 10.6, "B": 1.5, "O": 10.3, "N": 10.9}}, "structure": {"cell": {"a": 2.653, "b": 5.465, "c": 4.601}, "sites": [["Cr", "2a", 0, 0.1144, 0], ["B", "2b", 0.5, 0.3907, 0.4247], ["O", "2a", 0, 0.255, 0.5251], ["N", "2b", 0.5, 0.3708, 0.0893]], "relaxed_in": "r²SCAN", "starting_structure": "a calculated one from the Open Quantum Materials Database"}, "ground_state": {"method": "r²SCAN", "program": "our DFT code", "energy_above_hull_meV_per_atom": 549, "magnetic_order": "antiferromagnetic"}, "notes_on_the_results": {"notes": ["The remaining notes are on the crystal's structure and ground state.", "Another structure of this formula, one from OQMD in space group Pmc2_1 too but with its atoms arranged differently, lies 227 meV per atom below the crystal.", "Without a U, the gap in r²SCAN of a compound with moments on an open d shell can be several times too narrow."]}, "run_times": {"this_property": ["Our DFT code, r²SCAN single point with Bader charges (16 atoms, 294 k-points, spin-polarised): 28 s on 16 vCPUs (AMD EPYC)."]}}